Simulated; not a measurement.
{"formula": "RbMnPaSe3", "space_group": "Cmcm", "property": "band gap", "method": {"name": "HSE06, without phonons or spin–orbit coupling", "program": "dft", "known_error": "In our tests HSE06 and r²SCAN disagreed on which magnets are half-metals, as on Co₂MnSi and Co₂FeSi, and we have no test of one spin's gap against measurement."}, "notes": ["HSE06 exaggerates a metal's splitting of the spins, and can make a half-metal of one that really has no such gap, or no moments.", "The calculation keeps the crystal's symmetry, so it could miss a gap that needs orbitals or charges to order, or atoms to pair.", "The remaining notes are on the crystal's structure and ground state.", "Few compounds of Pa have been made, so a missing competing phase is likelier than usual.", "A partly filled 5f shell has several states in r²SCAN, and a calculation can end in one that is up to 0.1 eV per atom above the lowest, with another gap and another ranking of the magnetic orders.", "r²SCAN puts the filled 5f levels of protactinium too high and the empty ones too low, which can close a gap, and then makes its magnetic order unreliable.", "r²SCAN+rVV10 can give a metal moments that are too large, or that the real one lacks, and can choose the wrong order."], "caution": "The crystal's structure or ground state is in some doubt; see the notes after the results.", "structure": {"cell": {"a": 4.214, "b": 14.942, "c": 10.84}, "sites": [["Rb", "4c", 0, 0.2591, 0.25], ["Mn", "4c", 0, 0.5343, 0.25], ["Pa", "4a", 0, 0, 0], ["Se", "4c", 0, 0.9397, 0.25], ["Se", "8f", 0, 0.3731, 0.5576]], "relaxed_in": "r²SCAN+rVV10", "starting_structure": "a calculated one from the Alexandria database"}, "values": {"band_gap_eV": 0.0, "gap_of_one_spin_eV": 2.87}, "ground_state": {"method": "r²SCAN+rVV10", "program": "dft", "energy_above_hull_meV_per_atom": 16, "band_gap_eV": 0.0, "band_gap_with_spin_orbit_eV": 0.0, "magnetic_order": "ferrimagnetic", "kind_of_order_is_decided_in_this_method": false}, "notes_on_the_results": {"notes": ["The valence and conduction bands overlap, by at least 0.33 eV.", "It is a half-metal in HSE06: the majority spin has a gap of 2.87 eV, with the Fermi level about 2.3 eV above the gap's lower edge.", "In r²SCAN+rVV10 it is a half-metal too.", "The remaining notes are on the crystal's structure and ground state.", "The ground state's moments on protactinium are the spins alone, without the orbital moments that spin–orbit coupling brings. The real moments on protactinium, and their order, may be quite different, or they may vanish.", "The magnetic order is undecided, since the lowest states are too close to rank with confidence.", "The ground state's bands, in r²SCAN+rVV10, touch or overlap only slightly, and that functional can close a real gap."]}, "run_times": {"this_property": ["HSE06 single point with band energies (12 atoms, 81 k-points, bands at 8 k-points, spin-polarised): 26 min on 16 vCPUs (Intel Xeon).", "HSE06 single point with band energies (12 atoms, 81 k-points, bands at 8 k-points, spin-polarised): 25 min on 32 vCPUs (Intel Xeon).", "PBEsol+U single point, 3 runs (12 atoms, 10 k-points, spin-polarised): 20 to 62 s each on 4 vCPUs (Intel Xeon), summing to 1.8 min.", "PBEsol+U search for the lowest filling of the orbitals (12 atoms, 10 k-points, spin-polarised, light settings): 1.7 min on 4 vCPUs (Intel Xeon).", "Together these used 21 vCPU-hours."]}}